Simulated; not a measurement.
{"formula": "NbON", "space_group": "P2_1/c", "property": "point defect", "of": {"defect": "N vacancy"}, "method": {"name": "r²SCAN supercell at one k-point, searched from several starting structures in PBEsol, corrected for its size, and set against HSE06's band edges", "program": "VASP 6.6.1, with our DFT code for the band edges and the permittivity, and pydefect 0.10.1 for the correction", "known_error": "Seven anion vacancies' levels were 0.6 eV from measured ones on average; formation energies were 0.5 eV off for Schottky and Frenkel pairs, nearly all in halides, and a like calculation of neutral oxygen vacancies was 0.8 eV off."}, "notes": ["Charges from +3 to +1 were calculated, in a supercell of 96 atoms whose images lie 10.4 Å apart. There, at one mean-value k-point, away from Γ, VASP relaxed six defect structures with PBEsol, and then, with r²SCAN, the best at each charge that the defect held. A relaxation stops, often at its first step in the second functional, once it is predicted to gain under 4 meV more in the first or 8 meV in the second, and that gain is counted. One that runs out of steps may have up to 50 meV left. The size correction (after Kumagai and Oba) uses a static permittivity of 22 to 40 by axis.", "In such a compound of Nb, HSE06's gap may be too wide as well as too narrow, and the levels' depths err with it. The edges' error also passes into the formation energies of charged states, and of those with a shallow or localised carrier.", "The remaining notes are on the crystal's structure and ground state.", "The gap in r²SCAN is typically 20 to 30% too narrow, by our tests."], "caution": "Some of these results are doubtful; see the notes after them.", "structure": {"cell": {"a": 4.982, "b": 5.04, "c": 5.197, "beta": 99.72}, "sites": [["Nb", "4e", 0.2074, 0.0483, 0.2804], ["O", "4e", 0.4394, 0.1782, 0.6503], ["N", "4e", 0.0547, 0.7451, 0.5253]], "relaxed_in": "r²SCAN", "starting_structure": "a measured one from the Crystallography Open Database"}, "values": {"host_band_gap_eV": 2.76, "stable_charges": [3, 1], "further_charges_may_be_stable": true, "transition_levels": [{"charges": "+3/+1", "above_valence_band_eV": 1.47, "below_conduction_band_eV": 1.29}], "formation_energy_with_fermi_level_at_valence_band_top_eV": {"+3": -4.29, "+2": -2.8, "+1": -1.34}, "formation_energy_with_fermi_level_in_mid_gap_eV": -0.14, "growth_for_these_energies": {"chemical_potentials_from_elements_at_0_K_eV": {"N": -0.8}, "in_equilibrium_with": ["solid Nb₅N₆ from the Materials Project", "solid Nb₁₂O₂₉ from the Materials Project"]}, "capture_of_a_carrier": {"charge_before": 1, "captures": "hole", "zero_phonon_line_eV": 1.46, "relaxation_energy_eV": 0.4, "mean_phonon_energy_meV": 58, "huang_rhys_factor": 6.9, "classical_barrier_to_nonradiative_capture_eV": 0.69, "emission_peak_if_radiative_eV": 1.06, "emission_width_at_300_K_eV": 0.4}}, "ground_state": {"method": "r²SCAN", "program": "our DFT code", "energy_above_hull_meV_per_atom": 0, "magnetic_order": "none"}, "notes_on_the_results": {"notes": ["Aligned by the mean electrostatic potential, HSE06's valence-band top lies 0.52 eV below r²SCAN's, and its conduction-band bottom 0.29 eV above r²SCAN's, whose gap is 1.95 eV with the supercell's settings. Unless it is said below, a deep level stays put while those edges move, so its depth changes by that edge's shift.", "The level (+3/+1) takes more than one electron at once, but there the charge +2 lies 0.02 eV higher, so near that a negative U isn't shown. It isn't known whether the defect can turn negative.", "At a charge of +3, its 4 nearest Nb (at first 2.04 to 2.20 Å away) move about 0.2 Å outwards. At a charge of +1, its 4 nearest Nb (at first 2.04 to 2.20 Å away) move about 0.05 Å outwards.", "By these energies the crystal can't form from N₂ and O₂ at 1000 K and 1 bar (−1.03 eV for N and −1.10 eV for O), so the growth that needs the least of those gases is taken, whether or not it is the best.", "At a charge of +1 the defect can capture a hole from the valence-band top, which frees 1.46 eV. The atoms then move, by 1.6 amu^½ Å in mass-weighted distance, and give 0.40 eV to phonons, so the emission peaks at 1.06 eV. Of that relaxation, 0.13 eV is the correction for the cell's size, mostly for the ions' polarisation beyond it. The motion and its forces are only those within the cell. By the forces that set off that motion, the phonons' mean energy is 58 meV, and so the Huang–Rhys factor is 6.9. That makes the band 0.36 eV wide at half its height in the cold, and 0.40 eV at 300 K. The two states' parabolas cross 0.69 eV up, which is the classical barrier to capture without light. Any error in HSE06's gap passes into these energies. This capture is at the level (+2/+1), 1.46 eV above the valence-band top and 1.31 eV below the conduction-band bottom. That isn't among the levels above, since the state at a charge of +2 misses being stable by 0.02 eV where it comes nearest. In that state, with one unpaired electron and 62% of the atoms' spin on three Nb, its 4 nearest Nb (at first 2.04 to 2.20 Å away) move about 0.1 Å outwards. Stiff modes rule the phonons' mean energy, so the Huang–Rhys factor is a lower bound. In our tests in GaN, this method's emission peaks were 0.15 to 0.9 eV too low.", "These further numbers aren't settled. With a calculated band mass of 1.1 free-electron masses, a hydrogen-like model would bind the electron at a charge of 0 by roughly 0.019 eV.", "With the Fermi level at the valence-band top, O on N's site and a distant vacancy of O together cost 0.8 eV less, so there this vacancy may turn into such a pair. No charge more negative than +1 was calculated. The defect may rearrange again to take more carriers, so which of those are stable isn't known.", "These numbers aren't settled, and are only for information. With the Fermi level at the valence-band top, the formation energy came out at 1.40 eV or less at a charge of 0. A bound isn't a run's energy, but that of the next charge with a weakly bound carrier added.", "With the Fermi level less than 1.43 eV above the valence-band top its energy is below zero, so it would form until it had pushed the Fermi level back."]}, "run_times": {"this_property": ["Our DFT code, r²SCAN single point (12 atoms, 80 k-points): 10 s on 4 vCPUs (Intel Xeon Platinum 8488C).", "Our DFT code, HSE06 single point with band energies (12 atoms, 80 k-points, bands at 5 k-points): 65 s on 16 vCPUs (AMD EPYC).", "Our DFT code, r²SCAN single point with band energies (12 atoms, 160 k-points, bands at 4 k-points): 11 s on 4 vCPUs (AMD EPYC).", "Our DFT code, r²SCAN DFPT Γ-point phonons, permittivity and Born charges with their ground state (12 atoms, 120 k-points, further k-points of its own for the field's response): 26 s on 16 vCPUs (AMD EPYC).", "pydefect, finite-size charge corrections, 11 runs: 2 to 4 s each on 4 vCPUs, summing to 29 s.", "Its runs, timed or not, include those on the perfect crystal, and any on an element, but not those behind its hull of competing phases."]}}